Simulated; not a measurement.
{"formula": "Y3RhPd2", "space_group": "P4/mmm", "property": "optical response and colour of a metal", "method": {"name": "r²SCAN", "program": "dft", "known_error": "In our tests on 21 metals, its reflectance near 633 nm missed the measured one by 4 percentage points in the median, but by 19 to 28 in copper, TiN and AuAl₂, and in an earlier test by 38 in VN."}, "notes": ["The spectrum is that of independent particles, without local fields or spin–orbit coupling. The free electrons' damping isn't calculated, but taken as 0.1 eV. The transitions between bands are smeared by 0.1 eV, and their lifetimes, which would smooth peaks and dips, are left out.", "A reflectance is a flat surface's at normal incidence, and the colour is that of its mirror reflection in daylight. They and ε are means over polarisations. The film is free-standing and has that mean ε, and the sunlight is AM1.5G. The sphere is far smaller than the wavelength, and a value for a range is a mean over photon energy.", "The lowest plasmon is taken as the first energy at which ε₁ rises through zero with an ε₂ under 2, or under 5 if that zero is sharp. The strongest peak of energy loss can lie far higher. Over 8 eV ε₁ often grazes zero, so the plasmon can be many eV wide, and another zero could have counted. Its energy hasn't been tested against measurement."], "values": {"unscreened_plasma_energy_of_free_electrons_eV": 5.67, "polarisation_of_plasmon_and_onset": "none, as they are those of the mean ε", "lowest_plasmon_eV": 11.17, "interband_onset_eV": null, "reflectance_percent": {"450 nm": 35, "550 nm": 46, "633 nm": 56, "650 nm": 58}, "permittivity_at_633_nm": {"ε1": -5.4, "ε2": 9.3}, "interband_ε2": {"0.5 eV": 45, "0.75 eV": 16, "1 eV": 17, "1.25 eV": 15, "1.5 eV": 13, "2 eV": 8.6, "3 eV": 6.7, "5 eV": 9.6}, "plasmonic_quality_−ε1/ε2_at_633_nm": 0.58, "colour_CIELAB": {"L*": 74, "a*": 3, "b*": 13, "C*": 13}, "sunlight_absorbed_by_an_opaque_piece_percent": 39, "daylight_through_a_10_nm_film_percent": 45, "width_of_hyperbolic_range_eV": 0.0, "absorption_of_a_small_sphere_in_water_um2_per_um3": {"400 to 700 nm": 29, "700 to 1350 nm": 7.2}, "mean_interband_ε2_from_800_to_2500_nm": 18}, "structure": {"cell": {"a": 3.46, "c": 10.482}, "sites": [["Y", "1a", 0, 0, 0], ["Y", "2g", 0, 0, 0.3391], ["Rh", "1d", 0.5, 0.5, 0.5], ["Pd", "2h", 0.5, 0.5, 0.1678]], "relaxed_in": "r²SCAN", "starting_structure": "a calculated one from the Alexandria database"}, "ground_state": {"method": "r²SCAN", "program": "dft", "energy_above_hull_meV_per_atom": 20, "magnetic_order": "none"}, "notes_on_the_results": {"notes": ["The free electrons' plasma energy is 5.67 eV (5.6 across c and 5.7 along c). The mean ε₁ first rises through zero at 2.73 eV, but with an ε₂ of 6.9 that is too damped to count as a plasmon. The lowest zero that is sharp, or has little loss, is the plasmon at 11.17 eV.", "Up to 8 eV, the mean ε₂ of the transitions between bands has a local peak of 9.7 at 5.0 eV. It is already over 1 at 0.3 eV, the lowest energy that is looked at, so no onset is given. A clear window, in which it stays under 1 just above the plasmon, is looked for only where the plasmon lies under 5 eV.", "At 633 nm, depending on the polarisation, it reflects 55% across c and 59% along c, a contrast of 4 points.", "Between 0.5 and 5 eV, a small sphere of it in water absorbs with its most prominent peak at 2.64 eV, where its cross-section for each volume is 34 μm² per μm³ and ε is −0.74 + 6.1i for the polarisation that absorbs most. By 5 eV that cross-section has risen further, to 45. The sphere's plasmon needs ε₁ near −3.5 and a small ε₂.", "From 5.59 eV to 5.85 eV, ε₁ is negative for one polarisation and positive for another, and that is the widest of several such stretches. But to count as hyperbolic it has to be larger in size than ε₂ in both, and no such range is 0.05 eV wide. Within that stretch it comes nearest at 5.69 eV, where ε is −0.67 + 9.5i across c and 0.61 + 9.1i along c."]}, "run_times": {"this_property": ["r²SCAN single point with independent-particle optics (6 atoms, 486 k-points, 113 bands, k·p interpolation between the k-points): 68 s on 4 vCPUs (AMD EPYC)."]}}